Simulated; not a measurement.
{"formula": "Ba6EuCl2F12", "space_group": "P-6", "property": "orbital make-up of the electronic states", "method": {"name": "r²SCAN, with Löwdin's projections of the states", "program": "our DFT code", "known_error": "In our tests on 61 crystals, our DFT code and VASP agreed within 0.05 eV on a centre and 1 point on a share nine times in ten, but another choice of orbitals often changes a share by 10 to 60% of itself, and typically moves a centre by 0.1 eV, or by 0.3 for an early metal's d and 0.7 for a metal's p."}, "notes": ["Our DFT code projects the states on free atoms' orbitals, made orthogonal by Löwdin's method, and our own script averages over energy, so counts and shares are approximate.", "A shell's centre is the mean energy of the middle 80% of its filled states, over all its element's atoms, and its marks are the means around their 10% and 90% points. Its count includes its share of the bonds, so a formally empty shell has one too.", "What a shell has below the lowest energy that is counted, as in the 2s bands of N, O and F, is left out, so its count can be short.", "Energies are from the valence-band top, and states are counted down to −12 eV, or −17 for Ba 5p. A shell may have gaps between its marks, so its centre is a mean and needn't be a level. Weight in a distant band can pull a mark far out, and the centre too.", "The shares of the highest filled and the lowest empty state are means over any states that are degenerate with them. Those within 0.3 eV can differ, since a flatter band nearby can outweigh that state.", "The rest of the states lies in shells that aren't named, such as most elements' outer s, or in no orbital, as between the atoms. Most metals' empty p shells aren't projected on, so their neighbours' counts and shares take in part of that weight.", "The empty d shell of Ba is projected on for the shares, and not for the counts.", "The d shells of Ba and Eu are wide enough to take in part of the neighbours' states, so their weight in the filled states can be too high.", "These states are calculated without spin–orbit coupling, which would split Ba 5p and Eu 4f.", "The remaining notes are on the crystal's structure and ground state.", "r²SCAN can make the volume of a compound of divalent Eu 5% too small.", "r²SCAN puts europium's filled 4f states too high, so the real gap may be much wider than r²SCAN's.", "r²SCAN can choose the wrong magnetic order, or give one to a crystal that really has none."], "caution": "The crystal's structure or ground state is in some doubt; see the notes after the results.", "structure": {"cell": {"a": 10.535, "c": 4.147}, "sites": [["Ba", "3j", 0.4047, 0.1091, 0], ["Ba", "3k", 0.1113, 0.714, 0.5], ["Eu", "1a", 0, 0, 0], ["Cl", "1c", "1/3", "2/3", 0], ["Cl", "1f", "2/3", "1/3", 0.5], ["F", "3j", 0.1183, 0.2625, 0], ["F", "3j", 0.4321, 0.3706, 0], ["F", "3k", 0.0505, 0.4349, 0.5], ["F", "3k", 0.2062, 0.1106, 0.5]], "relaxed_in": "r²SCAN", "starting_structure": "a calculated one from the Materials Project"}, "values": {"filled_shells": {"Ba 5p": {"electrons_per_atom": 5.9, "centre_eV": -14.44, "lower_mark_eV": -14.7, "upper_mark_eV": -13.1}, "Eu 5d": {"electrons_per_atom": 0.6, "centre_eV": -7.31, "lower_mark_eV": -7.8, "upper_mark_eV": -5.7}, "Eu 4f": {"electrons_per_atom": 7.0, "centre_eV": -0.05, "lower_mark_eV": -0.1, "upper_mark_eV": 0.0}, "Cl 3p": {"electrons_per_atom": 5.7, "centre_eV": -5.81, "lower_mark_eV": -6.7, "upper_mark_eV": -5.6}, "F 2p": {"electrons_per_atom": 5.7, "centre_eV": -6.93, "lower_mark_eV": -7.6, "upper_mark_eV": -6.3}}, "shares_within_0.3_eV_of_the_valence_band_top_percent": {"Eu 4f": 99}, "shares_within_0.3_eV_of_the_conduction_band_bottom_percent": {"Ba 5d": 67, "Eu 5d": 6, "F 2p": 2, "the rest": 24}, "shares_of_the_highest_filled_state_percent": {"Eu 4f": 97, "F 2p": 1, "Eu 5d": 1}, "shares_of_the_lowest_empty_state_percent": {"Ba 5d": 62, "Eu 5d": 8, "F 2p": 1, "the rest": 28}, "other_spins_edge_below_the_valence_band_top_eV": 5.46, "other_spins_edge_above_the_conduction_band_bottom_eV": 0.06, "top_and_bottom_have_opposite_spins": false}, "ground_state": {"method": "r²SCAN", "program": "our DFT code", "energy_above_hull_meV_per_atom": 9, "magnetic_order": "ferromagnetic", "kind_of_order_is_decided_in_this_method": false}, "notes_on_the_results": {"notes": ["The highest energy at which Ba 5p holds most of the states is −14.15 eV, and the next band begins 6.15 eV above that.", "The remaining notes are on the crystal's structure and ground state.", "The magnetic order is undecided, since the lowest states are too close to rank with confidence."]}, "run_times": {"this_property": ["Our DFT code, r²SCAN single point with density of states, 2 runs (21 atoms, 54 k-points, 504-point k-mesh for the density of states, spin-polarised): 84 s each on 16 vCPUs (AMD EPYC).", "Of these, the runs added for the analysis of the shells (methods run: r²SCAN) used 22 vCPU-minutes.", "Of these, the runs added for the analysis of the band edges (methods run: r²SCAN) used 22 vCPU-minutes.", "A calculation may also rest on runs that weren't added for it."]}}